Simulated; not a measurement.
{"formula": "Hf8C4N", "space_group": "R-3m", "property": "electric field gradients and quadrupole couplings", "method": {"name": "r²SCAN", "program": "dft", "known_error": "In our tests on 74 crystals, 83 quadrupole couplings of various elements lay typically 10% from the measured ones, and within 25% four times in five, though small ones can be far off."}, "notes": ["The gradients are for atoms at rest. Vzz is the tensor's principal value of largest size. A coupling is the size of eQVzz/h, for the isotope's tabulated quadrupole moment Q (Stone, IAEA, INDC(NDS)-0833, 2021). A site's number counts its element's sites in the structure's order.", "Spin–orbit coupling is left out, which can move the gradients at and beside Hf. In our tests it moved some heavy elements' by next to nothing, and Bi's in Bi₂Se₃ by over half."], "caution": "Some of these results are doubtful; see the notes after them.", "values": {"sites": {"Hf1": {"Vzz_1e21_V_per_m2": null}, "Hf2": {"Vzz_1e21_V_per_m2": -10.5, "asymmetry": 0.1, "isotope": "177Hf", "quadrupole_coupling_size_MHz": 852, "highest_NQR_line_MHz": 182}, "C1": {"Vzz_1e21_V_per_m2": 1.08, "asymmetry": 0.0}, "C2": {"Vzz_1e21_V_per_m2": 0.44, "asymmetry": 0.44}, "N": {"Vzz_1e21_V_per_m2": -0.59, "asymmetry": 0.0, "Vzz_axis": "along c", "isotope": "14N", "quadrupole_coupling_size_MHz": 0.292, "highest_NQR_line_MHz": 0.219}}}, "structure": {"cell": {"a": 6.535, "c": 15.81}, "sites": [["Hf", "6c", 0, 0, 0.2549], ["Hf", "18h", 0.163, 0.837, 0.5866], ["C", "3a", 0, 0, 0], ["C", "9e", 0.5, 0, 0], ["N", "3b", 0, 0, 0.5]], "relaxed_in": "r²SCAN", "starting_structure": "a calculated one from the Alexandria database"}, "ground_state": {"method": "r²SCAN", "program": "dft", "energy_above_hull_meV_per_atom": 10, "magnetic_order": "none"}, "notes_on_the_results": {"notes": ["In 10²¹ V/m², Vzz comes out as −0.14 (asymmetry 0.00) at Hf1. That isn't given as a value, since it changes much with the k-points.", "By Löwdin's projections, N's p orbital along the axis of Vzz holds 1.42 electrons, and the two across it 1.40 each on average. These counts move charge from anions to cations, so they compare only between sites with like neighbours, and to about 0.03 electron. In our tests an imbalance of under 0.2 electron followed the gradient poorly.", "At Hf2, C1 and C2, a coarser mesh of k-points may change the gradient by up to a quarter, or by 0.04 × 10²¹ V/m² where it is small."]}, "run_times": {"this_property": ["r²SCAN single point with electric field gradients (13 atoms, 1,024 k-points): 17 s on 16 vCPUs (AMD EPYC).", "r²SCAN single point with electric field gradients (13 atoms, 8×8×8 k-mesh): 40 s on 4 vCPUs (AMD EPYC).", "r²SCAN single point (13 atoms, 8×8×8 k-mesh): 55 s on 4 vCPUs (AMD EPYC).", "Together these used 11 vCPU-minutes."]}}